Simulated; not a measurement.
{"title": "A matched pair for the selective deposition of Ru: Ru(acac)₂(CO)₂, with no inhibitor, on oxidised W and on SiO₂", "precursor": "Ru(acac)₂(CO)₂ [bis(acetylacetonato)dicarbonylruthenium]", "co-reactant": "H₂ [hydrogen]", "series": ["Selective deposition: Ru(acac)₂(CO)₂ [bis(acetylacetonato)dicarbonylruthenium], with no inhibitor, on two surfaces. The first is each member in turn, and the second is amorphous SiO₂ with 4.1 OH per nm²", "Selective deposition: each precursor, with no inhibitor, on two surfaces. The first is amorphous WO₃ with 4.1 OH per nm² (a model of tungsten's native oxide), and the second is amorphous SiO₂ with 4.1 OH per nm²"], "method": "Plane-wave PAW DFT, on periodic slabs. Learned potentials quenched any glass and proposed the poses and paths, and r²SCAN+rVV10 refined the lowest, so it gives the structures, bond lengths and charges. The other functionals' energies are single points on those structures, with hybrids only where the slab has a gap. A lower pose or path may exist, and only a few sorts of first reaction were searched.", "known_errors": "Such calculations failed our test of whether they predict a measured selectivity. A kinetic rule, which we fixed beforehand, turned their energies into a call of growth on one surface, on the other, or with no selectivity. It was right for 22 of 50 published cases (44%), where always saying “no selectivity” is right for 25. Of the 25 selective cases it got 6 and had 3 backwards, and it called 9 of the other 25 selective. Where all the functionals agreed it was right for 19 of 38. On 24 further cases it got 11, as does that same guess. This tests the slabs, the energies and that rule together, and says nothing of any one energy's accuracy. The simpler comparisons of rates that are given here weren't tested themselves, and neither they nor the methods' agreement should be read as a forecast of whether or where a film grows. Each surface is one small, ideal patch, which is taken to stay as it is. A rate is that of the most reactive site that was found, however scarce, so a face with few such sites can seem as reactive as one with many. Steps, grain boundaries, dirt, later reactions, the precursor's decomposition in the gas and the growth of nuclei are left out, so a ratio of first steps' rates isn't a film's selectivity. This method's transition states missed our check against measurements: r²SCAN+rVV10 put 18 of 19, mostly of small molecules on silicon and metals, lower against the gas than experiments do, and was off by 0.38 eV on average (76% of their mean size, or 3.7 decades in a rate at 250 °C), and rev-vdW-DF2 by 0.30 eV (59%). A second check judged r²SCAN+rVV10's mean errors by pass marks that we fixed beforehand. Its measurements are mostly of small molecules, and its desorptions mostly of weakly bound ones, near 200 K. The 55 free-energy barriers to desorption from metals were 22% off, mostly too high, which passes, but is no better than guessing one value for all (rev-vdW-DF2 was 30% off, mostly too low, and misses). Without Au and Ag r²SCAN+rVV10's error is 32%, which would miss. The 31 on bare oxides and graphite were 18% off, which passes (rev-vdW-DF2 was 29% off, and misses). The 20 prefactors of desorption were 1.5 decades off, mostly too high, which only just passes, but is no better than guessing one value for all. The 16 free-energy barriers to a first reaction on metals were 26% off, mostly too low, which misses (rev-vdW-DF2 was 26% off, mostly too low, and misses). The 14 free-energy barriers to a layer's decomposition on metals were 51% off, mostly too high, which misses, and is no better than guessing one value for all (rev-vdW-DF2 was 50% off, and misses). The worst was four times too high, in a perfect layer that left its fragments no free site, and 3 more layers gave no value. The 10 chances that a precursor reacts at a collision were 4.2 decades off, too high in 8, which misses, and is no better than guessing one value for all (rev-vdW-DF2 was 4.0 decades off, too high in 8, and misses). About half of those references are our estimates from the dose that saturates a face, whereas the calculation is for its best site. The 12 chances that H₂ or CH₄ reacts at a collision with a metal were 1.6 decades off, too high in 12, which passes (rev-vdW-DF2 was 1.0 decades off, too high in 10, and passes). The 43 full layers' densities were 27% off, which misses. On metals the outcome was right for 42 of 43 molecules that react on heating, and 18 of 27 that leave whole, which misses. Another 5 of its slowest cases hadn't ended. No rate was checked for a precursor of Mo, Ru or Hf, on a native oxide, or for any precursor on a layer. The SiO₂ slab isn't in its lowest form. The values here count from the slab as it was prepared, unless they say otherwise.", "definitions": "Energies are electronic ones, in eV, with no zero-point term. A binding energy, a top and a reaction energy count from the surface and the molecule apart, and are negative where they lie lower. A reaction's top is its highest saddle, or what stands in for one, and its products may lie higher still. Its barrier is that top above the whole molecule's bound state, as it's given. No barrier was searched between that state and the gas or a path's start, so the desorption barrier is taken as the binding's size. A reaction's values are those of the site where its path was followed, and its product may lie lower at another. A table of the fastest reaction's rates takes each method's own fastest at each temperature. A star marks what is bound to the surface, and ·H a molecule or ligand that has taken up a hydrogen.", "rates": {"about": "Rates are by transition-state theory, from each named method's energies on r²SCAN+rVV10's structures, with a value for each temperature. The spread is the range of the methods' logarithms. rev-vdW-DF2 and optB88-vdW are close kin, so their agreement shows little. Gases are ideal, with their translation, rigid rotation, symmetry number and spin. Calculated vibrations are r²SCAN+rVV10's harmonic ones, of the whole molecule and of the surface's light atoms that it engages. A small imaginary one counts as real, and any under 50 cm⁻¹ is raised to that. Estimated vibrations come from a rule of ours, which turns a gas's rigid motions into soft vibrations and is fitted to calculated ones, so their prefactors are only typical ones. On 919 calculated states, most of them outside that fit, it misses the free energy's thermal part by 12% on average (about 13-fold in a rate at 280 °C), and by far more with bulky ligands, so it's shifted to match a like calculated state where there is one. Every site is taken to cover 0.2 nm², to match the calculated one, to ignore its neighbours and to trap each molecule that strikes it while it's empty. Desorption follows from that by detailed balance. “At once” marks a constant over kT/h, about 10¹³ s⁻¹, where this theory fails and no spread is given. A reaction's rate is how fast an unreacted site is converted for good, if that were its only reaction. A product can fall back until its by-product leaves, or until a further step uses it up, which is assumed to take a second. Only the time that a site spends unreacted is counted, so a rate can exceed that step's. The rate includes the wait for a molecule, so it can't exceed the collisions, and methods that all reach that limit may still differ on the barrier. Tunnelling, other conformers and a weakly bound molecule's free gliding are left out, so the spread isn't the whole error. These are single steps on an ideal face, and not rates of growth.", "celsius": [150, 250, 350], "pressures_Pa": {"precursor": 10, "co-reactant": 100}}, "surfaces": {"oxidised W": {"is": "amorphous WO₃ with 4.1 OH per nm² (a model of tungsten's native oxide)", "note": "This is one patch of 1.5 nm² of one glass, whose sites differ from each other and from other patches'. All of its W is W(VI), where a real native oxide has lower oxides and the metal beneath it, which can take or give electrons.", "slab's_band_edges_from_the_vacuum_eV": {"r²SCAN+rVV10": {"highest_filled": -8.19, "lowest_empty": -5.36}, "HSE06-D3(BJ)": {"highest_filled": -8.97, "lowest_empty": -5.14}}}, "SiO₂": {"is": "amorphous SiO₂ with 4.1 OH per nm²", "note": "This is one patch of 1.5 nm² of one glass, whose sites differ from each other and from other patches'. It has strained small rings, and hollows about 5 Å deep.", "slab's_band_edges_from_the_vacuum_eV": {"r²SCAN+rVV10": {"highest_filled": -8.15, "lowest_empty": -1.93}, "HSE06-D3(BJ)": {"highest_filled": -9.09, "lowest_empty": -1.75}}}}, "precursor_on_the_clean_surfaces": {"oxidised W": {"cell": "1.46 nm², 105 atoms before the gas, 1×1 k-points and 540 eV", "doubts": ["Some of these results are doubtful; see the notes after them."], "whole_molecule": {"held_by": "2 hydrogen bonds between its O and the face's H", "shortest_distances_Å": {"its O to the face's H": 1.79}, "its_most_stretched_bond": "Ru–O, by 6%", "bader_charge_of_the_bound_molecule_e": 0.09, "binding_energy_eV": {"r²SCAN+rVV10": -1.26, "rev-vdW-DF2": -1.05, "optB88-vdW": -1.5, "HSE06-D3(BJ)": -1.25, "spread": "0.45 eV (36%)"}, "vibrations": "calculated", "desorption": {"log10_prefactor_per_second_at_250_C": 20.3, "log10_rate_constant_per_second": {"r²SCAN+rVV10": [6.4, 9.1, 10.9], "rev-vdW-DF2": [8.9, 11.1, 12.6], "optB88-vdW": [3.6, 6.8, 9.0], "HSE06-D3(BJ)": [6.5, 9.2, 11.0], "spread": [5.3, 4.3, 3.6]}}}, "fastest_reaction_by_r²SCAN+rVV10_at_250_C": {"equation": "O–H* + Ru(acac)₂(CO)₂ → O–Ru(acac)(CO)₂* + Hacac", "doubts": ["Some of these results are doubtful; see the notes after them."], "sort": "exchange of its acac with the face's O–H", "lengths_at_its_top_Å": {"O–H, parting": 2.44, "H–O, forming": 1.0, "Ru–O, forming": 2.8}, "barrier_eV": {"r²SCAN+rVV10": 0.87, "rev-vdW-DF2": 0.9, "optB88-vdW": 0.95, "HSE06-D3(BJ)": 0.52, "spread": "0.43 eV (49%)"}, "reaction_energy_with_the_by_product_in_the_gas_eV": {"r²SCAN+rVV10": -0.65, "rev-vdW-DF2": -0.52, "optB88-vdW": -0.71, "HSE06-D3(BJ)": -0.76, "ωB97M-V": -0.69, "spread": "0.24 eV (37%)"}, "desorption_barrier_of_the_by_product_eV": {"r²SCAN+rVV10": 0.29, "rev-vdW-DF2": 0.14, "optB88-vdW": 0.42, "HSE06-D3(BJ)": 0.38, "ωB97M-V": 0.5, "spread": "0.36 eV (124%)"}, "vibrations": "calculated", "log10_prefactor_per_second_at_250_C": 13.4, "notes_on_the_results": {"doubts": ["A stretch of its way has no located saddle, and a higher one may lie there.", "One of its bonds parts where no saddle was located, so its saddle is that of another stage."]}}, "log10_rate_of_the_fastest_reaction_per_site_per_second": {"r²SCAN+rVV10": [0.2, -0.5, -0.9], "rev-vdW-DF2": [-2.7, -2.8, -2.8], "optB88-vdW": [1.4, 1.1, 0.4], "HSE06-D3(BJ)": [3.9, 2.8, 1.9], "spread": [6.6, 5.6, 4.7]}, "other_reactions": [{"equation": "Ru(acac)₂(CO)₂ → Ru(acac)(CO)₂* + acac*", "notes_on_the_results": {"doubts": ["At 250 °C its product mostly falls back."]}}], "notes_on_the_results": {"doubts": ["D3's coefficients for W switch near these structures, by a step of about 0.13 eV for each such atom, so HSE06-D3(BJ)'s values are less sure."]}}, "SiO₂": {"cell": "1.45 nm², 101 atoms before the gas, 1×1 k-points and 540 eV", "doubts": ["Some of these results are doubtful; see the notes after them."], "whole_molecule": {"held_by": "2 hydrogen bonds between its O and the face's H", "shortest_distances_Å": {"its O to the face's H": 1.76}, "bader_charge_of_the_bound_molecule_e": 0.08, "binding_energy_eV": {"r²SCAN+rVV10": -1.33, "rev-vdW-DF2": -1.21, "optB88-vdW": -1.55, "HSE06-D3(BJ)": -1.38, "ωB97M-V": -1.39, "spread": "0.34 eV (26%)"}, "vibrations": "calculated", "desorption": {"log10_prefactor_per_second_at_250_C": 20.5, "log10_rate_constant_per_second": {"r²SCAN+rVV10": [5.7, 8.6, 10.5], "rev-vdW-DF2": [7.1, 9.7, 11.4], "optB88-vdW": [3.1, 6.4, 8.7], "HSE06-D3(BJ)": [5.1, 10.0], "ωB97M-V": [5.0, 8.0, 10.0]}}}, "fastest_reaction_by_r²SCAN+rVV10_at_250_C": {"equation": "O–H* + Ru(acac)₂(CO)₂ → O–Ru(acac)(CO)₂* + Hacac", "doubts": ["Its top is the highest structure on the lowest way through all that DFT's search calculated, and may be no true saddle.", "Its rate, and any one energy for its whole equation, let the by-product leave as the product takes its settled form, which has more bonds to the face. No barrier to that was searched for, so the rate is an upper limit.", "Some of these results are doubtful; see the notes after them."], "sort": "exchange of its acac with the face's O–H", "lengths_at_its_top_Å": {"O–H, parting": 1.04, "H–O, forming": 1.41, "Ru–O, forming": 2.68}, "barrier_eV": {"r²SCAN+rVV10": 1.12, "rev-vdW-DF2": 1.08, "optB88-vdW": 1.03, "HSE06-D3(BJ)": 0.98, "ωB97M-V": 1.16, "spread": "0.18 eV (16%)"}, "reaction_energy_with_the_by_product_in_the_gas_eV": {"r²SCAN+rVV10": 0.19, "rev-vdW-DF2": 0.26, "optB88-vdW": 0.15, "HSE06-D3(BJ)": 0.15, "ωB97M-V": 0.14, "spread": "0.12 eV (63%)"}, "vibrations": "calculated", "log10_prefactor_per_second_at_250_C": 12.5, "notes_on_the_results": {"doubts": ["An approximate top stands in for its transition state, so its rate is rough.", "On its path the molecule comes near its periodic image, so the values include that contact."]}}, "log10_rate_of_the_fastest_reaction_per_site_per_second": {"r²SCAN+rVV10": [-1.8, -2.2, -2.5], "rev-vdW-DF2": [-2.7, -3.0, -3.1], "optB88-vdW": [0.0, 0.7, 0.0], "HSE06-D3(BJ)": [0.3, -0.4, -1.0], "ωB97M-V": [-1.6, -2.0, -2.4], "spread": [3.0, 3.7, 3.1]}, "other_reactions": [{"equation": "Ru(acac)₂(CO)₂ → Ru(acac)₂(CO)* + CO", "r²SCAN+rVV10": {"reaction_energy_with_the_by_product_in_the_gas_eV": 0.46}}], "notes_on_the_results": {"doubts": ["D3's coefficients for Ru switch near these structures, by a step of about 0.09 eV for each such atom, so HSE06-D3(BJ)'s values are less sure."]}}}, "co_reactant_on_the_clean_surface": {"oxidised W": {"cell": "1.46 nm², 105 atoms before the gas, 1×1 k-points and 540 eV", "doubts": ["Some of these results are doubtful; see the notes after them."], "whole_molecule": {"held_by": "no bond or hydrogen bond, going by distances", "shortest_distances_Å": {"its H to the face's H": 2.03}, "bader_charge_of_the_bound_molecule_e": 0.01, "binding_energy_eV": {"r²SCAN+rVV10": -0.1, "rev-vdW-DF2": -0.09, "optB88-vdW": -0.11, "HSE06-D3(BJ)": -0.12, "ωB97M-V": -0.1, "spread": "0.03 eV (30%)"}, "vibrations": "calculated", "desorption": {"log10_rate_constant_per_second": {"r²SCAN+rVV10": ["at once", "at once", "at once"], "rev-vdW-DF2": ["at once", "at once", "at once"], "optB88-vdW": ["at once", "at once", "at once"], "HSE06-D3(BJ)": [12.9, 13.0, 13.0], "ωB97M-V": ["at once", "at once", "at once"]}}}, "fastest_reaction_by_r²SCAN+rVV10_at_250_C": {"equation": "OH* + H₂ → H* + H₂O", "doubts": ["Some of these results are doubtful; see the notes after them."], "sort": "condensation of its H–H with the face's O–H group", "lengths_at_its_top_Å": {"H–H, parting": 0.91, "H–O, forming": 1.34, "W–H, forming": 1.92}, "barrier_eV": {"rev-vdW-DF2": 1.65, "optB88-vdW": 1.72, "HSE06-D3(BJ)": 1.66, "ωB97M-V": 1.85}, "top_eV": {"rev-vdW-DF2": 1.56, "optB88-vdW": 1.61, "HSE06-D3(BJ)": 1.53, "ωB97M-V": 1.75}, "reaction_energy_with_the_by_product_in_the_gas_eV": {"r²SCAN+rVV10": 1.24, "rev-vdW-DF2": 1.17, "optB88-vdW": 1.23, "HSE06-D3(BJ)": 0.98, "ωB97M-V": 1.02, "spread": "0.26 eV (21%)"}, "vibrations": "calculated and estimated", "notes_on_the_results": {"doubts": ["A constrained structure stands in for its transition state, so its rate is rough."]}}, "other_reactions": [{"equation": "H₂ → H* + H*", "r²SCAN+rVV10": {"top_eV": 1.65, "reaction_energy_eV": 0.95}, "notes_on_the_results": {"doubts": ["At 250 °C its product mostly falls back."]}}], "notes_on_the_results": {"doubts": ["D3's coefficients for W switch near these structures, by a step of about 0.12 eV for each such atom, so HSE06-D3(BJ)'s values are less sure."]}}}, "co_reactant_on_what_the_precursor_leaves_at_250_C": {"oxidised W": {"the_fragment": "It's the product of O–H* + Ru(acac)₂(CO)₂ → O–Ru(acac)(CO)₂* + Hacac. The fragment is taken as given. By r²SCAN+rVV10 at 250 °C and 10 Pa it forms at 10^-0.5 s⁻¹ for each site. That first reaction has doubts of its own. An atom that is called the face's may be the fragment's.", "cell": "1.46 nm², 123 atoms before the gas, 1×1 k-points and 540 eV", "doubts": ["Some of these results are doubtful; see the notes after them."], "whole_molecule": {"held_by": "no bond or hydrogen bond, going by distances", "shortest_distances_Å": {"its H to the face's H": 2.0}, "bader_charge_of_the_bound_molecule_e": 0.01, "binding_energy_eV": {"r²SCAN+rVV10": -0.09, "rev-vdW-DF2": -0.08, "optB88-vdW": -0.11, "HSE06-D3(BJ)": -0.2, "ωB97M-V": -0.11, "spread": "0.12 eV"}, "vibrations": "calculated", "desorption": {"log10_rate_constant_per_second": {"r²SCAN+rVV10": ["at once", "at once", "at once"], "rev-vdW-DF2": ["at once", "at once", "at once"], "optB88-vdW": ["at once", "at once", "at once"], "HSE06-D3(BJ)": [12.3, 12.6, 12.7], "ωB97M-V": ["at once", "at once", "at once"]}}}, "fastest_reaction_by_r²SCAN+rVV10_at_250_C": {"equation": "Ru(acac)(CO)₂* + H₂ → RuH(CO)₂* + Hacac", "doubts": ["Some of these results are doubtful; see the notes after them."], "sort": "transfer of its hydrogen to the fragment's acac", "lengths_at_its_top_Å": {"H–H, parting": 1.19, "H–O, forming": 1.24}, "barrier_eV": {"r²SCAN+rVV10": 1.51, "rev-vdW-DF2": 1.51, "optB88-vdW": 1.59, "HSE06-D3(BJ)": 1.41, "ωB97M-V": 1.42, "spread": "0.18 eV (12%)"}, "top_eV": {"r²SCAN+rVV10": 1.43, "rev-vdW-DF2": 1.43, "optB88-vdW": 1.48, "HSE06-D3(BJ)": 1.21, "ωB97M-V": 1.31, "spread": "0.27 eV (19%)"}, "reaction_energy_with_the_by_product_in_the_gas_eV": {"r²SCAN+rVV10": 0.67, "rev-vdW-DF2": 0.6, "optB88-vdW": 0.84, "HSE06-D3(BJ)": 0.51, "ωB97M-V": 0.64, "spread": "0.33 eV (49%)"}, "the_same_with_the_product_settled_to_a_lower_form_which_the_rates_do_not_use_eV": {"r²SCAN+rVV10": 0.55, "rev-vdW-DF2": 0.46, "optB88-vdW": 0.68, "HSE06-D3(BJ)": 0.53, "ωB97M-V": 0.52, "spread": "0.22 eV (40%)"}, "desorption_barrier_of_the_by_product_eV": {"r²SCAN+rVV10": 0.56, "rev-vdW-DF2": 0.44, "optB88-vdW": 0.65, "HSE06-D3(BJ)": 0.73, "ωB97M-V": 0.76, "spread": "0.32 eV (57%)"}, "vibrations": "calculated", "log10_prefactor_per_second_at_250_C": 10.7, "notes_on_the_results": {"doubts": ["Another proposed path, which might be lower, came to nothing in DFT."]}}, "log10_rate_of_the_fastest_reaction_per_site_per_second": {"r²SCAN+rVV10": [-13.9, -10.7, -8.5], "rev-vdW-DF2": [-14.0, -10.7, -8.5], "optB88-vdW": [-14.6, -11.2, -8.9], "HSE06-D3(BJ)": [-11.4, -8.6, -6.7], "ωB97M-V": [-12.6, -9.6, -7.5], "spread": [3.2, 2.6, 2.2]}, "notes_on_the_results": {"doubts": ["D3's coefficients for W switch near these structures, by a step of about 0.13 eV for each such atom, so HSE06-D3(BJ)'s values are less sure."]}}, "SiO₂": {"the_fragment": "It's the product of O–H* + Ru(acac)₂(CO)₂ → O–Ru(acac)(CO)₂* + Hacac. The fragment is taken as given. By r²SCAN+rVV10 at 250 °C and 10 Pa it forms at 10^-2.2 s⁻¹ for each site. That first reaction has doubts of its own. An atom that is called the face's may be the fragment's.", "cell": "1.45 nm², 119 atoms before the gas, 1×1 k-points and 540 eV", "doubts": ["Some of these results are doubtful; see the notes after them."], "whole_molecule": {"held_by": "2 bonds between its H and the face's Ru", "shortest_distances_Å": {"its H to the face's Ru": 1.74}, "its_most_stretched_bond": "H–H, by 13%", "bader_charge_of_the_bound_molecule_e": 0.06, "binding_energy_eV": {"r²SCAN+rVV10": -0.4, "rev-vdW-DF2": -0.38, "optB88-vdW": -0.48, "HSE06-D3(BJ)": -0.61, "ωB97M-V": -0.5, "spread": "0.23 eV (58%)"}, "vibrations": "calculated"}, "fastest_reaction_by_r²SCAN+rVV10_at_250_C": {"equation": "Ru(acac)(CO)₂* + H₂ → RuH(CO)₂* + Hacac", "doubts": ["Its top is the highest structure on the lowest way through all that DFT's search calculated, and may be no true saddle.", "Some of these results are doubtful; see the notes after them."], "sort": "transfer of its hydrogen to the fragment's acac", "lengths_at_its_top_Å": {"H–H, parting": 1.12, "H–O, forming": 1.25}, "barrier_eV": {"r²SCAN+rVV10": 0.87, "rev-vdW-DF2": 0.82, "optB88-vdW": 0.88, "HSE06-D3(BJ)": 0.85, "ωB97M-V": 0.98, "spread": "0.16 eV (18%)"}, "top_eV": {"r²SCAN+rVV10": 0.47, "rev-vdW-DF2": 0.44, "optB88-vdW": 0.4, "HSE06-D3(BJ)": 0.23, "ωB97M-V": 0.48, "spread": "0.25 eV (53%)"}, "reaction_energy_with_the_by_product_in_the_gas_eV": {"r²SCAN+rVV10": 0.74, "rev-vdW-DF2": 0.67, "optB88-vdW": 0.89, "HSE06-D3(BJ)": 0.42, "ωB97M-V": 0.73, "spread": "0.47 eV (64%)"}, "desorption_barrier_of_the_by_product_eV": {"r²SCAN+rVV10": 1.38, "rev-vdW-DF2": 1.3, "optB88-vdW": 1.55, "HSE06-D3(BJ)": 1.33, "ωB97M-V": 1.43, "spread": "0.25 eV (18%)"}, "vibrations": "calculated", "log10_prefactor_per_second_at_250_C": 12.9, "notes_on_the_results": {"doubts": ["An approximate top stands in for its transition state, so its rate is rough."]}}, "log10_rate_of_the_fastest_reaction_per_site_per_second": {"r²SCAN+rVV10": [-2.6, -1.4, -0.6], "rev-vdW-DF2": [-2.2, -1.1, -0.4], "optB88-vdW": [-2.2, -0.8, 0.0], "HSE06-D3(BJ)": [0.3, 0.9, 1.3], "ωB97M-V": [-2.6, -1.5, -0.7], "spread": [2.9, 2.4, 2.0]}, "notes_on_the_results": {"doubts": ["The face has rearranged under the bound molecule, in that 1 of its Ru–O bonds parted. The binding includes that, and no barrier to it was searched for.", "D3's coefficients for Ru switch near these structures, by a step of about 0.09 eV for each such atom, so HSE06-D3(BJ)'s values are less sure."]}}}, "comparison": {"about": "These are calculated steps on ideal slabs, and no forecast of whether or where a film grows, even where the methods agree. A rule that we built on such steps called 22 of 50 published cases of selective deposition rightly (44%), where always saying “no selectivity” gets 25. What follows comes from the same states as the rates above. The precursor's uptake is how often an empty site gains it for at least a second. Where the bound molecule stays that long, every collision is assumed to count, less any that a calculated saddle before that state turns back. Otherwise it's the collisions times the chance of its likeliest reaction that leaves its central atom there. It has a range where a product can fall back or carry that atom off, or where the whole molecule, if it ignored its neighbours, would fill most sites but leaves within a second, as the further step that uses that state up takes a second or no time. Where r²SCAN+rVV10 has a by-product leave within that second, its calculated exit is the further step, and gives no range.", "log10_of_the_precursor's_uptake_on_oxidised W_over_that_on_SiO₂": {"r²SCAN+rVV10": [2.0, 1.8, 1.7], "rev-vdW-DF2": [0.0, 0.2, 0.3], "optB88-vdW": ["-2.1 to 3.0", 0.4, 0.4], "HSE06-D3(BJ)": [3.5, 3.2, 2.9], "spread": [5.6, 3.0, 2.6]}, "at_250_C": "By r²SCAN+rVV10, on oxidised W the precursor is taken up by reacting (O–H* + Ru(acac)₂(CO)₂ → O–Ru(acac)(CO)₂* + Hacac), at about 10^0 s⁻¹. On oxidised W part of that reaction's way has no calculated top, so the rate may be too high. On SiO₂ the precursor is taken up by reacting (O–H* + Ru(acac)₂(CO)₂ → O–Ru(acac)(CO)₂* + Hacac), at very roughly 10^-2 s⁻¹. On SiO₂ the top is approximate, so the rate is rough. On SiO₂ part of that reaction's way has no calculated top, so the rate may be too high. Its calculated uptake is at least tenfold faster on oxidised W by r²SCAN+rVV10 and HSE06-D3(BJ), but within tenfold on the two by rev-vdW-DF2 and optB88-vdW. It's over 1 s⁻¹ on both by optB88-vdW."}}